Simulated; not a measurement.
{"formula": "CaCo2(P2O7)2", "space_group": "P1", "property": "band gap", "method": {"name": "HSE06, without phonons or spin–orbit coupling", "program": "dft", "known_error": "In our tests on 44 magnetic insulators of 3d metals, HSE06 missed the measured gap, mostly an edge of absorption, by 0.7 eV on average, and was usually too wide."}, "notes": ["Whether the gap is direct is judged in the zone of the magnetic cell, which is twice as large as the crystal's primitive cell and folds its bands.", "Excitations within a partly filled d shell can absorb light far below this gap.", "The remaining notes are on the crystal's structure and ground state.", "r²SCAN+U can choose the wrong magnetic order, or give one to a crystal that really has none."], "values": {"band_gap_eV": 2.51, "gap_type": "direct", "least_direct_gap_eV": 2.51, "sizes_of_the_largest_moments_within_atomic_spheres_μB": {"Co": 3.15, "O": 0.13}}, "structure": {"cell": {"a": 6.343, "b": 6.25, "c": 6.965, "alpha": 65.37, "beta": 86.14, "gamma": 81.7}, "sites": [["Ca", "1a", -0.0024, 0.0051, -0.005], ["Co", "1a", 0.1528, 0.2802, 0.3055], ["Co", "1a", 0.4518, 0.4329, 0.876], ["P", "1a", 0.2063, 0.6966, 0.4379], ["P", "1a", 0.4184, 0.0103, 0.7303], ["P", "1a", 0.6737, 0.1429, 0.3217], ["P", "1a", 0.9377, 0.563, 0.837], ["O", "1a", 0.0106, 0.6703, 0.597], ["O", "1a", 0.1343, 0.3934, 0.9643], ["O", "1a", 0.1513, 0.597, 0.2827], ["O", "1a", 0.2066, 0.1391, 0.6197], ["O", "1a", 0.201, 0.9625, 0.3012], ["O", "1a", 0.3975, 0.7501, 0.8667], ["O", "1a", 0.406, 0.5758, 0.5629], ["O", "1a", 0.4729, 0.3049, 0.2033], ["O", "1a", 0.4756, 0.1245, 0.8719], ["O", "1a", 0.5978, 0.02, 0.5626], ["O", "1a", 0.7491, 0.9543, 0.2473], ["O", "1a", 0.773, 0.4013, 0.8526], ["O", "1a", 0.8493, 0.2846, 0.3255], ["O", "1a", 0.866, 0.7602, 0.8999]], "relaxed_in": "r²SCAN+U (U = 2.3 eV on Co)", "starting_structure": "a calculated one from the Alexandria database"}, "ground_state": {"method": "r²SCAN+U", "program": "dft", "energy_above_hull_meV_per_atom": 49, "band_gap_eV": 1.23, "magnetic_order": "antiferromagnetic", "kind_of_order_is_decided_in_this_method": false}, "run_times": {"this_property": ["HSE06 single point with band energies (42 atoms, 18 k-points, bands at 7 k-points, spin-polarised): 3.3 min on 16 vCPUs (AMD EPYC)."]}}